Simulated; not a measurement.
{"formula": "SrHf2F10", "space_group": "C2/c", "property": "relaxed structure and formation energy", "method": {"name": "r²SCAN", "program": "dft", "known_error": "On oxides and halides in our tests, it missed measured formation enthalpies by 0.07 eV per atom and volumes by 1% on average. Its competing phases and elements may have used any of our builds. Put on one zero, their energies agreed within 0.13 meV per atom in nine of ten, but about one magnetic run in fifty ended in another state."}, "notes": ["The values with spin–orbit coupling rest on a further run, with no atom moved. All the others leave it out.", "The hull is built from a list of measured and predicted phases of these elements, in the same method. Most of those were relaxed by a learned potential and then loosely by DFT, which in a few left the potential's cell as it was.", "In our tests the cohesive energies of 22 transition metals missed by 0.4 eV per atom on average, and a compound carries its elements' errors in proportion.", "A label such as F1 counts that element's sites, in the structure's order.", "The formation energy is relative to fcc Sr (ferromagnetic in r²SCAN, unlike the real metal; the moments lower that metal by about 8 meV per Sr atom), hcp Hf and F₂ molecules.", "Our list of phases has no other structure of this formula, so none was compared.", "The gap of a halide in r²SCAN is typically 25 to 35% too narrow, by our tests."], "values": {"formation_energy_eV_per_atom": -4.118, "energy_above_hull_meV_per_atom": 24, "cohesive_energy_eV_per_atom": 5.91, "band_gap_eV": 7.46, "gap_is_direct": true, "least_direct_gap_eV": 7.46, "density_g_per_cm3": 5.55, "volume_Å3_per_atom": 14.61, "magnetic_order": "none", "formation_energy_with_spin_orbit_eV_per_atom": -4.116, "band_gap_with_spin_orbit_eV": 7.44, "least_direct_gap_with_spin_orbit_eV": 7.44, "dimensions_of_bonding": 3, "is_polar": false, "nearest_neighbours_Å": {"Hf–F": 1.97, "Sr–F": 2.47}, "neighbours": {"Sr": "8 F (6 at 2.47 to 2.50 and 2 at 2.95 Å) [2 more F at 3.12 Å]", "Hf": "7 F at 1.97 to 2.15 Å", "F1 and F2": "2 Hf at 2.09 to 2.10 Å (140 to 148° apart)", "F3, F5 and F6": "1 Hf at 1.97 to 1.99 Å and 1 Sr at 2.47 to 2.50 Å", "F4": "2 Hf at 2.14 and 2.15 Å (113° apart) and 1 Sr at 2.95 Å"}, "shortest_distances_of_other_pairs_Å": {"Hf–Hf": 3.58}, "lowest_mixture_of_other_formulas": [{"formula": "SrHfF6", "space_group": "Cmme", "share_of_atoms": 0.615, "formation_energy_eV_per_atom": -4.184, "structure_is_from": "OQMD"}, {"formula": "HfF4", "space_group": "P4_2/m", "share_of_atoms": 0.385, "formation_energy_eV_per_atom": -4.076, "structure_is_by_analogy": true}], "energy_above_that_mixture_meV_per_atom": 24}, "structure": {"cell": {"a": 5.783, "b": 15.683, "c": 8.727, "beta": 106.35}, "sites": [["Sr", "4e", 0, 0.0703, 0.25], ["Hf", "8f", 0.1865, 0.3477, 0.0864], ["F", "4e", 0, 0.3111, 0.25], ["F", "4e", 0, 0.8024, 0.25], ["F", "8f", 0.1315, 0.3634, 0.5692], ["F", "8f", 0.1352, 0.2116, 0.0696], ["F", "8f", 0.1893, 0.06, 1.0263], ["F", "8f", 0.2424, 0.4434, 0.2397]], "relaxed_in": "r²SCAN", "before_relaxation": {"source": "a guess, made by putting other elements into a known structure and scaling its cell", "space_group": "C2/c", "cell": {"a": 6.044, "b": 15.333, "c": 8.685, "beta": 106.87}, "sites": [["Sr", "4e", 0, 0.0771, 0.25], ["Hf", "8f", 0.1813, 0.3443, 0.1013], ["F", "4e", 0, 0.299, 0.25], ["F", "4e", 0, 0.805, 0.25], ["F", "8f", 0.099, 0.362, 0.57], ["F", "8f", 0.152, 0.204, 0.069], ["F", "8f", 0.183, 0.053, 0.983], ["F", "8f", 0.224, 0.438, 0.257]]}}, "notes_on_the_results": {"notes": ["DFT reaches this structure both by itself and after a learned potential has taken the relaxation's first steps. No distortion of lower symmetry was looked for, except any that an order of spins or orbitals brings, so the crystal may be unstable against one.", "Through its 8 F, Sr shares edges with 2 Hf, and corners with 6 Hf. Through its 7 F, Hf shares edges with 1 Sr and 1 Hf, and corners with 3 Sr and 2 Hf.", "The HfF₄ in the mixture lies 6 meV per atom below a measured form, which is in space group C2/c (COD 1539700).", "No moments survive from a start with parallel spins.", "The band gap is direct, at Γ."]}, "run_times": {"relaxation_and_ground_state": ["The learned potential PET-MAD, first guess at the structure, which DFT may not use (26 atoms): 14 s on 4 vCPUs (AMD EPYC).", "r²SCAN single point, 3 runs (26 atoms): from 15 s (20 k-points) to 31 s (24 k-points, spin-polarised) on 4 vCPUs (AMD EPYC), summing to 76 s.", "r²SCAN single point (26 atoms, 120 k-points): 18 s on 16 vCPUs (AMD EPYC).", "r²SCAN relaxation, 2 runs (26 atoms): 13 s (20 k-points, 7 steps) and 14 s (24 k-points, 5 steps) on 16 vCPUs (AMD EPYC).", "r²SCAN single point with band energies (26 atoms, 24 k-points, bands at 68 k-points): 17 s on 16 vCPUs (AMD EPYC).", "r²SCAN single point with band energies (26 atoms, 24 k-points, bands at 5 k-points): 16 s on 4 vCPUs (AMD EPYC).", "r²SCAN+SOC single point with band energies (26 atoms, 20 k-points, bands at 9 k-points): 19 s on 16 vCPUs (AMD EPYC).", "Together these used 29 vCPU-minutes."]}}